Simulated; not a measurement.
{"formula": "Ba2Ta2O7", "space_group": "C2/m", "property": "band gap", "method": {"name": "HSE06, without phonons or spin–orbit coupling, but for the values that name the coupling", "program": "dft"}, "notes": ["HSE06's band edges were sought on its k-mesh, at points where the ground state's bands lie at or near their edges, and where its own levels pointed to a narrower gap. So a place that symmetry doesn't fix is usually taken from those bands, and is only rough.", "The change that spin–orbit coupling makes to the gap is from HSE06 made self-consistent with it.", "Coordinates of k are in the reciprocal axes of the conventional cell."], "structure": {"cell": {"a": 7.961, "b": 10.555, "c": 5.474, "beta": 101.68}, "sites": [["Ba", "4g", 0, 0.304, 0], ["Ta", "4i", 0.2229, 0, 0.4143], ["O", "2c", 0, 0, 0.5], ["O", "4i", 0.3858, 0, 0.7038], ["O", "8j", 0.2396, 0.1428, 0.2298]], "relaxed_in": "r²SCAN", "starting_structure": "a calculated one from the Alexandria database"}, "values": {"band_gap_eV": 5.7, "gap_type": "indirect", "valence_top_at": "near k = (0, 0.42, 0)", "conduction_bottom_at": "Γ", "least_direct_gap_eV": 5.73, "least_direct_gap_at": "Γ", "band_gap_with_spin_orbit_eV": 5.69, "gap_type_with_spin_orbit": "indirect, but nearly direct", "least_direct_gap_with_spin_orbit_eV": 5.72}, "ground_state": {"method": "r²SCAN", "program": "dft", "energy_above_hull_meV_per_atom": 145, "band_gap_eV": 4.71, "band_gap_with_spin_orbit_eV": 4.7, "magnetic_order": "none"}, "notes_on_the_results": {"notes": ["At their nearest, the two edges' k-points lie 0.25 Å⁻¹ apart.", "The remaining notes are on the crystal's structure and ground state.", "Another structure of this formula, one from the Materials Project in space group Cmcm, lies 132 meV per atom below the crystal."], "on_the_method": {"known_error": "In our tests on 35 oxides of early transition metals to which it gave over 4 eV, HSE06's gap was always wider than the measured one, mostly an edge of absorption, by 1.0 eV on average."}}, "run_times": {"this_property": ["HSE06 single point with band energies, 2 runs (11 atoms): 11 s (3×3×3 k-mesh, bands at 1 k-point) and 13 s (24 k-points, bands at 4 k-points) on 16 vCPUs (AMD EPYC).", "HSE06+SOC single point with band energies (11 atoms, 3×3×3 k-mesh, bands at 1 k-point): 91 s on 16 vCPUs (AMD EPYC).", "Together these used 31 vCPU-minutes."]}}